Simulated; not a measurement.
{"formula": "Sc3IrGa3Si2", "space_group": "P-62m", "property": "surface energy and work function", "of": {"face": "(0 0 0 1)", "terminations": ["Sc3Ir, with Ga3Si2 at 2.02 Å beneath it as cut", "Ga3Si2, with Sc3Ir at 2.02 Å beneath it as cut"]}, "method": {"name": "r²SCAN on a slab", "program": "dft", "known_error": "In our r²SCAN tests, work functions were 0.2 eV too low on average and up to 0.7 (37 faces of 16 crystals), and five elements' mean surface energies within 21% of measurement; compounds' are untested."}, "notes": ["The surface stress is rough: in our test on one face of a metal, it went from 0.8 to 1.9 N/m with the mesh and the thickness.", "The cut breaks 23.9 Sc–Ga (3.01 to 3.13 Å), 15.9 Sc–Si (2.83 Å) and 8.0 Ir–Ga (2.59 Å) bonds per nm², for the two new faces together.", "The slab's two sides differ, so its energy and stress are their means, and any pair of numbers is in the order of the terminations.", "The slab is bare and stoichiometric. A learned potential (PET-OMat) chose its cut and starting positions, from which r²SCAN relaxed it, with its middle held. A reconstruction may have been missed, and no other thickness was tried.", "The values leave out spin–orbit coupling."], "values": {"mean_surface_energy_J_per_m2": 2.08, "work_function_eV": [4.08, 5.02], "mean_tensile_surface_stress_averaged_over_directions_N_per_m": 1.8, "outer_atoms_move_out_from_slab_middle_A": [{"Sc": -0.05, "Ir": -0.1}, {"Ga": -0.03, "Si": 0.12}]}, "structure": {"cell": {"a": 6.591, "c": 4.04}, "sites": [["Sc", "3f", 0.4159, 0, 0], ["Ir", "1a", 0, 0, 0], ["Ga", "3g", 0.7548, 0, 0.5], ["Si", "2d", "1/3", "2/3", 0.5]], "relaxed_in": "r²SCAN", "starting_structure": "a calculated one from the Alexandria database", "slab": {"atoms": 27, "thickness_A": 12.1, "surface_cell": {"a": 6.59, "b": 6.59, "gamma": 120.0}}}, "ground_state": {"method": "r²SCAN", "program": "dft", "energy_above_hull_meV_per_atom": 9, "magnetic_order": "none"}, "run_times": {"this_property": ["The learned potential PET-OMat, first guess at the structure, which DFT may not use (9 atoms): 12 s on 4 vCPUs (AMD EPYC).", "The learned potential PET-OMat, screening and relaxations of candidate slabs, 3 runs (at most 112 atoms): from 26 s (1 face) to 5.0 min (11 faces) on 16 vCPUs (AMD EPYC), summing to 6.5 min.", "r²SCAN relaxation in a fixed cell, 5 runs (cell with vacuum): from 29 s (27 atoms, 54 k-points, 5 steps) to 3.3 min (72 atoms, 18 k-points, 5 steps) on 16 vCPUs, summing to 8.6 min.", "r²SCAN single point, 7 runs: from 20 s (27 atoms, 81 k-points, cell with vacuum) to 4.1 min (72 atoms, 36 k-points, cell with vacuum) on 16 vCPUs, summing to 13 min.", "r²SCAN single point, 3 runs (9 atoms): from 61 s (1,377 k-points) to 4.2 min (1,260 k-points) on 4 vCPUs (Intel Xeon), summing to 8.1 min.", "Together these used 8.0 vCPU-hours.", "These runs were for 5 cuts of its faces together."]}}